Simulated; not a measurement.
{"formula": "BaScF6", "space_group": "R-3m", "property": "Bader charges", "method": {"name": "r²SCAN, with Bader's analysis of the density", "program": "our DFT code", "known_error": "In our tests on over 100 crystals, our DFT code's and VASP's mean charges of an element differed by 0.01 e in the median, and by about 0.3 e at most, in perchlorates, where our DFT code's match a calculation with all the electrons."}, "notes": ["A Bader charge is not an oxidation state: in a salt it's usually smaller, and in an alloy it also counts how the atoms share the space.", "Our own script averages the atoms' charges, and gives any maximum of the density on a bond between two like atoms of a non-metal or metalloid to those atoms.", "Electrons between the atoms, as in an electride, count as an atom's unless the density has a maximum there.", "The remaining notes are on the crystal's structure and ground state.", "r²SCAN can give a metal moments that are too large, or that the real one lacks, and can choose the wrong order."], "caution": "The crystal's structure or ground state is in some doubt; see the notes after the results.", "values": {"mean_charges_e": {"Ba": 1.78, "Sc": 2.24, "F": -0.67}, "mean_basin_volumes_Å3": {"Ba": 23.0, "Sc": 8.1, "F": 14.9}}, "structure": {"cell": {"a": 7.426, "c": 7.579}, "sites": [["Ba", "3a", 0, 0, 0], ["Sc", "3b", 0, 0, 0.5], ["F", "18h", 0.1213, 0.8787, 0.6674]], "relaxed_in": "r²SCAN", "starting_structure": "a calculated one from the Alexandria database"}, "ground_state": {"method": "r²SCAN", "program": "our DFT code", "energy_above_hull_meV_per_atom": 129, "magnetic_order": "ferromagnetic", "kind_of_order_is_decided_in_this_method": false}, "notes_on_the_results": {"notes": ["The remaining notes are on the crystal's structure and ground state.", "The magnetic order is undecided, since the lowest states are too close to rank with confidence.", "The crystal's carriers and moments are those of holes in its anions' p bands. A functional without exact exchange spreads such holes too far, and so can a hybrid on the same symmetric structure. A real crystal would probably trap them, on single anions or in bonds between two, and not be a magnetic metal."]}, "run_times": {"this_property": ["Our DFT code, r²SCAN single point with Bader charges (8 atoms, 10×10×10 k-mesh, spin-polarised): 22 s on 16 vCPUs (AMD EPYC)."]}}